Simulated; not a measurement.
{"series": "Fluorite oxides, in a cell of 32 formula units, as a (011) film at +1% strain", "what_changes": "the host", "about": "These values are gathered from the members' own records, and the series may have further members that aren't given here. A pair of members is compared in the methods that have both. The methods disagree on it if two put it in opposite orders, each by more than any stated margin, and it's otherwise too close to tell if one is within that margin. Signs are counted likewise. A percentage is null where the mean size is within the margin. Agreement between methods doesn't show that they're right.", "quantities": [{"quantity": "the monoclinic (P2₁/c) phase's energy over that of the polar phase in the film's named orientation, in meV per formula unit", "methods_and_checks": ["DFT, from structures that the learned potential PET-MAD proposed. Each semilocal functional has its own relaxations, and any other method is a single point on those of r²SCAN+rVV10. A film is a bulk cell, strained from its own composition's stress-free polar phase. This phase takes its lowest orientation on that plane in r²SCAN+rVV10, while the polar one that it's set against isn't turned. The other methods mostly keep that orientation, which needn't be their lowest. The nearest checks against measurements follow, for r²SCAN+rVV10. The tetragonal phase's energy over the monoclinic's at 0 K, against the heats of that change in hot HfO2 and ZrO2: 28% too high on 2 values (mark 30%); the change is 98% off. This missed our marks. Whether the dopants with which one lab found a high remanent polarisation (Y, La, Sr, Ba, Nd, Sm and Er) favour polar over monoclinic HfO2, at 6.25%, more than those with a low one (Al, Ga, In, Mg, Co and Ni): 42 of 42 pairs go the right way. This met our marks. The order within either group wasn't tested. Which way HfO2's phases move with more Y, Sr, Ba, Mg or Ce, against experiment: 5 of 6 go the right way. This met our marks. The wrong one is Mg's."], "members": [{"member": "Hf0.5Zr0.5O2", "r²SCAN+rVV10": 65.7, "r²SCAN": 59.6, "LDA": 61.9, "HSE06": 59.5}, {"member": "HfO2", "r²SCAN+rVV10": 73.8, "r²SCAN": 61.5, "PBEsol": 61.1, "LDA": 69.2, "HSE06": 65.8}, {"member": "ZrO2", "note": "Its own record lists a doubt. The cell that is listed as the monoclinic phase is strongly distorted, and lies 25% of the way to another variant of itself.", "r²SCAN": 59.7, "PBEsol": 54.8, "LDA": 55.6, "HSE06": 55.5}]}, {"quantity": "the tetragonal (P4₂/nmc) phase's energy over that of the polar phase in the film's named orientation, in meV per formula unit", "methods_and_checks": ["DFT, from structures that the learned potential PET-MAD proposed. Each semilocal functional has its own relaxations, and any other method is a single point on those of r²SCAN+rVV10. A film is a bulk cell, strained from its own composition's stress-free polar phase. This phase takes its lowest orientation on that plane in r²SCAN+rVV10, while the polar one that it's set against isn't turned. The other methods mostly keep that orientation, which needn't be their lowest. The nearest checks against measurements follow, for r²SCAN+rVV10. The tetragonal phase's energy over the monoclinic's at 0 K, against the heats of that change in hot HfO2 and ZrO2: 28% too high on 2 values (mark 30%); the change is 98% off. This missed our marks. Whether the dopants with which one lab found a high remanent polarisation (Y, La, Sr, Ba, Nd, Sm and Er) favour polar over monoclinic HfO2, at 6.25%, more than those with a low one (Al, Ga, In, Mg, Co and Ni): 42 of 42 pairs go the right way. This met our marks. The order within either group wasn't tested. Which way HfO2's phases move with more Y, Sr, Ba, Mg or Ce, against experiment: 5 of 6 go the right way. This met our marks. The wrong one is Mg's."], "members": [{"member": "Hf0.5Zr0.5O2", "r²SCAN+rVV10": 62.3, "r²SCAN": 60.6, "PBEsol": 60.6, "LDA": 57.8, "HSE06": 62.4}, {"member": "HfO2", "note": "No value, as the tetragonal phase relaxed to a structure nearer to the polar phase."}, {"member": "ZrO2", "r²SCAN+rVV10": 38.0, "r²SCAN": 38.5, "PBEsol": 39.4, "LDA": 33.6, "HSE06": 42.1}], "agreement": {"margin": 2.0, "all methods": {"on_each_member's_sign": {"agree": 2, "disagree": 0}, "on_each_pair's_order": {"agree": 1, "disagree": 0}}, "r²SCAN against r²SCAN+rVV10": {"on_each_member's_sign": {"agree": 2, "disagree": 0}, "on_each_pair's_order": {"agree": 1, "disagree": 0}, "mean_difference": -0.6, "mean_absolute_difference_as_percent_of_the_mean_size": 2.2, "mean_absolute_difference_in_changes_between_members_as_percent_of_their_mean_size": 9.1}, "PBEsol against r²SCAN+rVV10": {"on_each_member's_sign": {"agree": 2, "disagree": 0}, "on_each_pair's_order": {"agree": 1, "disagree": 0}, "mean_difference": -0.15, "mean_absolute_difference_as_percent_of_the_mean_size": 3.1, "mean_absolute_difference_in_changes_between_members_as_percent_of_their_mean_size": 12.8}, "LDA against r²SCAN+rVV10": {"on_each_member's_sign": {"agree": 2, "disagree": 0}, "on_each_pair's_order": {"agree": 1, "disagree": 0}, "mean_difference": -4.45, "mean_absolute_difference_as_percent_of_the_mean_size": 8.9, "mean_absolute_difference_in_changes_between_members_as_percent_of_their_mean_size": 0.4}, "HSE06 against r²SCAN+rVV10": {"on_each_member's_sign": {"agree": 2, "disagree": 0}, "on_each_pair's_order": {"agree": 1, "disagree": 0}, "mean_difference": 2.1, "mean_absolute_difference_as_percent_of_the_mean_size": 4.2, "mean_absolute_difference_in_changes_between_members_as_percent_of_their_mean_size": 16.5}}}, {"quantity": "the best-oriented polar phase's energy over that of the polar phase in the film's named orientation, in meV per formula unit", "methods_and_checks": ["DFT, from structures that the learned potential PET-MAD proposed. Each semilocal functional has its own relaxations, and any other method is a single point on those of r²SCAN+rVV10. A film is a bulk cell, strained from its own composition's stress-free polar phase. This phase takes its lowest orientation on that plane in r²SCAN+rVV10, while the polar one that it's set against isn't turned. The other methods mostly keep that orientation, which needn't be their lowest. The nearest checks against measurements follow, for r²SCAN+rVV10. The tetragonal phase's energy over the monoclinic's at 0 K, against the heats of that change in hot HfO2 and ZrO2: 28% too high on 2 values (mark 30%); the change is 98% off. This missed our marks. Whether the dopants with which one lab found a high remanent polarisation (Y, La, Sr, Ba, Nd, Sm and Er) favour polar over monoclinic HfO2, at 6.25%, more than those with a low one (Al, Ga, In, Mg, Co and Ni): 42 of 42 pairs go the right way. This met our marks. The order within either group wasn't tested. Which way HfO2's phases move with more Y, Sr, Ba, Mg or Ce, against experiment: 5 of 6 go the right way. This met our marks. The wrong one is Mg's."], "members": [{"member": "Hf0.5Zr0.5O2", "r²SCAN+rVV10": 0.0, "r²SCAN": 0.0, "PBEsol": 0.0, "LDA": 0.0, "HSE06": 0.0}, {"member": "HfO2", "r²SCAN+rVV10": 0.0, "r²SCAN": 0.0, "PBEsol": 0.0, "LDA": 0.0, "HSE06": 0.0}, {"member": "ZrO2", "r²SCAN+rVV10": 0.0, "r²SCAN": 0.0, "PBEsol": 0.0, "LDA": 0.0, "HSE06": 0.0}], "agreement": {"margin": 2.0, "all methods": {"on_each_member's_sign": {"agree": 0, "disagree": 0, "too_close_to_tell": 3}, "on_each_pair's_order": {"agree": 0, "disagree": 0, "too_close_to_tell": 3}}, "r²SCAN against r²SCAN+rVV10": {"on_each_member's_sign": {"agree": 0, "disagree": 0, "too_close_to_tell": 3}, "on_each_pair's_order": {"agree": 0, "disagree": 0, "too_close_to_tell": 3}, "mean_difference": 0.0, "mean_absolute_difference_as_percent_of_the_mean_size": null, "mean_absolute_difference_in_changes_between_members_as_percent_of_their_mean_size": null}, "PBEsol against r²SCAN+rVV10": {"on_each_member's_sign": {"agree": 0, "disagree": 0, "too_close_to_tell": 3}, "on_each_pair's_order": {"agree": 0, "disagree": 0, "too_close_to_tell": 3}, "mean_difference": 0.0, "mean_absolute_difference_as_percent_of_the_mean_size": null, "mean_absolute_difference_in_changes_between_members_as_percent_of_their_mean_size": null}, "LDA against r²SCAN+rVV10": {"on_each_member's_sign": {"agree": 0, "disagree": 0, "too_close_to_tell": 3}, "on_each_pair's_order": {"agree": 0, "disagree": 0, "too_close_to_tell": 3}, "mean_difference": 0.0, "mean_absolute_difference_as_percent_of_the_mean_size": null, "mean_absolute_difference_in_changes_between_members_as_percent_of_their_mean_size": null}, "HSE06 against r²SCAN+rVV10": {"on_each_member's_sign": {"agree": 0, "disagree": 0, "too_close_to_tell": 3}, "on_each_pair's_order": {"agree": 0, "disagree": 0, "too_close_to_tell": 3}, "mean_difference": 0.0, "mean_absolute_difference_as_percent_of_the_mean_size": null, "mean_absolute_difference_in_changes_between_members_as_percent_of_their_mean_size": null}}}, {"quantity": "the polar phase's gap, in eV", "methods_and_checks": ["DFT, from structures that the learned potential PET-MAD proposed. Each semilocal functional has its own relaxations, and any other method is a single point on those of r²SCAN+rVV10. A film is a bulk cell, strained from its own composition's stress-free polar phase. The gap counts a defect's level. The nearest checks against measurements follow. The HSE06 gap, against a film of Hf0.5Zr0.5O2: 6% too high on 1 value (mark 10%). This met our marks."], "members": [{"member": "Hf0.5Zr0.5O2", "r²SCAN+rVV10": 4.55, "r²SCAN": 4.56, "PBEsol": 4.01, "LDA": 4.02, "HSE06": 5.69}, {"member": "HfO2", "r²SCAN+rVV10": 4.95, "r²SCAN": 4.97, "PBEsol": 4.36, "LDA": 4.34, "HSE06": 6.12}, {"member": "ZrO2", "r²SCAN+rVV10": 4.37, "r²SCAN": 4.38, "PBEsol": 3.84, "LDA": 3.86, "HSE06": 5.49}], "agreement": {"margin": 0.03, "all methods": {"on_each_member's_sign": {"agree": 3, "disagree": 0}, "on_each_pair's_order": {"agree": 3, "disagree": 0}}, "r²SCAN against r²SCAN+rVV10": {"on_each_member's_sign": {"agree": 3, "disagree": 0}, "on_each_pair's_order": {"agree": 3, "disagree": 0}, "mean_difference": 0.0133, "mean_absolute_difference_as_percent_of_the_mean_size": 0.3, "mean_absolute_difference_in_changes_between_members_as_percent_of_their_mean_size": 1.7}, "PBEsol against r²SCAN+rVV10": {"on_each_member's_sign": {"agree": 3, "disagree": 0}, "on_each_pair's_order": {"agree": 3, "disagree": 0}, "mean_difference": -0.553, "mean_absolute_difference_as_percent_of_the_mean_size": 12.0, "mean_absolute_difference_in_changes_between_members_as_percent_of_their_mean_size": 10.3}, "LDA against r²SCAN+rVV10": {"on_each_member's_sign": {"agree": 3, "disagree": 0}, "on_each_pair's_order": {"agree": 3, "disagree": 0}, "mean_difference": -0.55, "mean_absolute_difference_as_percent_of_the_mean_size": 11.9, "mean_absolute_difference_in_changes_between_members_as_percent_of_their_mean_size": 17.2}, "HSE06 against r²SCAN+rVV10": {"on_each_member's_sign": {"agree": 3, "disagree": 0}, "on_each_pair's_order": {"agree": 3, "disagree": 0}, "mean_difference": 1.14, "mean_absolute_difference_as_percent_of_the_mean_size": 24.7, "mean_absolute_difference_in_changes_between_members_as_percent_of_their_mean_size": 8.6}}}, {"quantity": "the barrier to uniform reversal by the tetragonal structure, in meV per formula unit", "methods_and_checks": ["DFT, from structures that the learned potential PET-MAD proposed. Each semilocal functional has its own relaxations, and any other method is a single point on those of r²SCAN+rVV10. A film is a bulk cell, strained from its own composition's stress-free polar phase. A barrier is its top over the starting state, so it leaves out the larger climb from any lower structure on the way. Barriers have no measured values. The nearest checks against measurements follow, for r²SCAN+rVV10. The steepest slope of a uniform reversal's energy against its polarisation, on the route where it's least, against the coercive fields along c of (111) HfO2 films with Ce, Y or Zr: 7.7 times as large on 5 values (mark 50%). This missed our marks. Films switch by nuclei and moving walls."], "members": [{"member": "Hf0.5Zr0.5O2", "r²SCAN+rVV10": 64.7, "r²SCAN": 63.1, "PBEsol": 62.9, "LDA": 63.9, "HSE06": 63.1}, {"member": "HfO2", "r²SCAN+rVV10": 88.9, "r²SCAN": 87.0, "PBEsol": 84.2, "LDA": 86.0, "HSE06": 84.5}, {"member": "ZrO2", "r²SCAN+rVV10": 44.1, "r²SCAN": 42.2, "PBEsol": 45.0, "LDA": 45.1, "HSE06": 43.6}], "agreement": {"margin": 2.0, "all methods": {"on_each_member's_sign": {"agree": 3, "disagree": 0}, "on_each_pair's_order": {"agree": 3, "disagree": 0}}, "r²SCAN against r²SCAN+rVV10": {"on_each_member's_sign": {"agree": 3, "disagree": 0}, "on_each_pair's_order": {"agree": 3, "disagree": 0}, "mean_difference": -1.8, "mean_absolute_difference_as_percent_of_the_mean_size": 2.7, "mean_absolute_difference_in_changes_between_members_as_percent_of_their_mean_size": 0.7}, "PBEsol against r²SCAN+rVV10": {"on_each_member's_sign": {"agree": 3, "disagree": 0}, "on_each_pair's_order": {"agree": 3, "disagree": 0}, "mean_difference": -1.87, "mean_absolute_difference_as_percent_of_the_mean_size": 3.7, "mean_absolute_difference_in_changes_between_members_as_percent_of_their_mean_size": 12.5}, "LDA against r²SCAN+rVV10": {"on_each_member's_sign": {"agree": 3, "disagree": 0}, "on_each_pair's_order": {"agree": 3, "disagree": 0}, "mean_difference": -0.9, "mean_absolute_difference_as_percent_of_the_mean_size": 2.4, "mean_absolute_difference_in_changes_between_members_as_percent_of_their_mean_size": 8.7}, "HSE06 against r²SCAN+rVV10": {"on_each_member's_sign": {"agree": 3, "disagree": 0}, "on_each_pair's_order": {"agree": 3, "disagree": 0}, "mean_difference": -2.17, "mean_absolute_difference_as_percent_of_the_mean_size": 3.3, "mean_absolute_difference_in_changes_between_members_as_percent_of_their_mean_size": 8.7}}}, {"quantity": "the barrier to uniform reversal across the cation planes, in meV per formula unit", "methods_and_checks": ["DFT, from structures that the learned potential PET-MAD proposed. Each semilocal functional has its own relaxations, and any other method is a single point on those of r²SCAN+rVV10. A film is a bulk cell, strained from its own composition's stress-free polar phase. A barrier is its top over the starting state, so it leaves out the larger climb from any lower structure on the way. Barriers have no measured values. The nearest checks against measurements follow, for r²SCAN+rVV10. The steepest slope of a uniform reversal's energy against its polarisation, on the route where it's least, against the coercive fields along c of (111) HfO2 films with Ce, Y or Zr: 7.7 times as large on 5 values (mark 50%). This missed our marks. Films switch by nuclei and moving walls."], "members": [{"member": "Hf0.5Zr0.5O2", "r²SCAN+rVV10": 149.8, "r²SCAN": 162.9, "PBEsol": 153.1, "LDA": 150.7, "HSE06": 183.0}, {"member": "HfO2", "r²SCAN+rVV10": 168.5, "r²SCAN": 182.5, "PBEsol": 170.6, "LDA": 167.8, "HSE06": 201.9}, {"member": "ZrO2", "r²SCAN+rVV10": 132.6, "r²SCAN": 145.4, "PBEsol": 137.2, "LDA": 135.4, "HSE06": 166.0}], "agreement": {"margin": 2.0, "all methods": {"on_each_member's_sign": {"agree": 3, "disagree": 0}, "on_each_pair's_order": {"agree": 3, "disagree": 0}}, "r²SCAN against r²SCAN+rVV10": {"on_each_member's_sign": {"agree": 3, "disagree": 0}, "on_each_pair's_order": {"agree": 3, "disagree": 0}, "mean_difference": 13.3, "mean_absolute_difference_as_percent_of_the_mean_size": 8.8, "mean_absolute_difference_in_changes_between_members_as_percent_of_their_mean_size": 3.3}, "PBEsol against r²SCAN+rVV10": {"on_each_member's_sign": {"agree": 3, "disagree": 0}, "on_each_pair's_order": {"agree": 3, "disagree": 0}, "mean_difference": 3.33, "mean_absolute_difference_as_percent_of_the_mean_size": 2.2, "mean_absolute_difference_in_changes_between_members_as_percent_of_their_mean_size": 7.0}, "LDA against r²SCAN+rVV10": {"on_each_member's_sign": {"agree": 3, "disagree": 0}, "on_each_pair's_order": {"agree": 3, "disagree": 0}, "mean_difference": 1.0, "mean_absolute_difference_as_percent_of_the_mean_size": 1.0, "mean_absolute_difference_in_changes_between_members_as_percent_of_their_mean_size": 9.7}, "HSE06 against r²SCAN+rVV10": {"on_each_member's_sign": {"agree": 3, "disagree": 0}, "on_each_pair's_order": {"agree": 3, "disagree": 0}, "mean_difference": 33.3, "mean_absolute_difference_as_percent_of_the_mean_size": 22.2, "mean_absolute_difference_in_changes_between_members_as_percent_of_their_mean_size": 0.6}}}, {"quantity": "the barrier on the lowest free path found, in meV per formula unit", "methods_and_checks": ["DFT, from structures that the learned potential PET-MAD proposed. Each semilocal functional has its own relaxations, and any other method is a single point on those of r²SCAN+rVV10. A film is a bulk cell, strained from its own composition's stress-free polar phase. A barrier is its top over the starting state, so it leaves out the larger climb from any lower structure on the way. On a free path the rows of atoms needn't reverse in step, so its barrier depends on the cell's size. The main method is r²SCAN+rVV10. The other methods have only the saddle that is highest in the main one. Barriers have no measured values. The nearest checks against measurements follow, for r²SCAN+rVV10. The steepest slope of a uniform reversal's energy against its polarisation, on the route where it's least, against the coercive fields along c of (111) HfO2 films with Ce, Y or Zr: 7.7 times as large on 5 values (mark 50%). This missed our marks. Films switch by nuclei and moving walls."], "members": [{"member": "Hf0.5Zr0.5O2", "note": "Its own record lists a doubt. r²SCAN+rVV10 found no saddle near the free path's top, which was only relaxed across PET-MAD's path, and wasn't relaxed in other functionals. The free path's top lies at 1.94 eV a cell in PET-MAD and 0.73 in r²SCAN+rVV10, where an atom has moved 0.76 Å from the path. So the search is a poor guide here, and it wasn't tested that this saddle still joins the two states.", "r²SCAN+rVV10": 22.7, "HSE06": 30.9}, {"member": "HfO2", "note": "Its own record lists a doubt. r²SCAN+rVV10 found no saddle near the free path's top, which was only relaxed across PET-MAD's path, and wasn't relaxed in other functionals. The free path's top lies at 2.14 eV a cell in PET-MAD and 0.94 in r²SCAN+rVV10, where an atom has moved 0.77 Å from the path. So the search is a poor guide here, and it wasn't tested that this saddle still joins the two states.", "r²SCAN+rVV10": 29.3, "HSE06": 42.3}, {"member": "ZrO2", "note": "Its own record lists a doubt. r²SCAN+rVV10 found no saddle near the free path's top, which was only relaxed across PET-MAD's path, and wasn't relaxed in other functionals. The free path's top lies at 1.73 eV a cell in PET-MAD and 0.43 in r²SCAN+rVV10, where an atom has moved 0.68 Å from the path. So the search is a poor guide here, and it wasn't tested that this saddle still joins the two states.", "r²SCAN+rVV10": 13.4, "HSE06": 16.1}], "agreement": {"margin": 2.0, "HSE06 against r²SCAN+rVV10": {"on_each_member's_sign": {"agree": 3, "disagree": 0}, "on_each_pair's_order": {"agree": 3, "disagree": 0}, "mean_difference": 7.97, "mean_absolute_difference_as_percent_of_the_mean_size": 36.5, "mean_absolute_difference_in_changes_between_members_as_percent_of_their_mean_size": 64.8}}}, {"quantity": "the polarisation that reverses by the tetragonal structure, in μC/cm²", "methods_and_checks": ["DFT, from structures that the learned potential PET-MAD proposed. Each semilocal functional has its own relaxations, and any other method is a single point on those of r²SCAN+rVV10. A film is a bulk cell, strained from its own composition's stress-free polar phase. The nearest checks against measurements follow, for r²SCAN+rVV10. The polarisation by the tetragonal route, against spontaneous ones inferred from Y-doped HfO2 films: 12% off on 3 values (mark 20%). This met our marks. That polarisation, against √3 times the remanent one of (111) HfO2 films with Ce, Y or Zr: 2.1 times as large on 5 values (mark 20%); the changes are 46% off; 2 of 2 go the right way. This missed our marks. A remanent value counts only the part of a film that is polar and switches."], "members": [{"member": "Hf0.5Zr0.5O2", "r²SCAN+rVV10": 51.2, "r²SCAN": 49.0, "PBEsol": 52.0, "LDA": 54.5}, {"member": "HfO2", "r²SCAN+rVV10": 51.4, "r²SCAN": 49.3, "PBEsol": 52.0, "LDA": 54.7}, {"member": "ZrO2", "r²SCAN+rVV10": 51.0, "r²SCAN": 48.7, "PBEsol": 51.9, "LDA": 54.4}], "agreement": {"margin": 0.3, "all methods": {"on_each_member's_sign": {"agree": 3, "disagree": 0}, "on_each_pair's_order": {"agree": 0, "disagree": 0, "too_close_to_tell": 3}}, "r²SCAN against r²SCAN+rVV10": {"on_each_member's_sign": {"agree": 3, "disagree": 0}, "on_each_pair's_order": {"agree": 1, "disagree": 0, "too_close_to_tell": 2}, "mean_difference": -2.2, "mean_absolute_difference_as_percent_of_the_mean_size": 4.3, "mean_absolute_difference_in_changes_between_members_as_percent_of_their_mean_size": null}, "PBEsol against r²SCAN+rVV10": {"on_each_member's_sign": {"agree": 3, "disagree": 0}, "on_each_pair's_order": {"agree": 0, "disagree": 0, "too_close_to_tell": 3}, "mean_difference": 0.767, "mean_absolute_difference_as_percent_of_the_mean_size": 1.5, "mean_absolute_difference_in_changes_between_members_as_percent_of_their_mean_size": null}, "LDA against r²SCAN+rVV10": {"on_each_member's_sign": {"agree": 3, "disagree": 0}, "on_each_pair's_order": {"agree": 0, "disagree": 0, "too_close_to_tell": 3}, "mean_difference": 3.33, "mean_absolute_difference_as_percent_of_the_mean_size": 6.5, "mean_absolute_difference_in_changes_between_members_as_percent_of_their_mean_size": null}}}, {"quantity": "the polarisation that reverses across the cation planes, in μC/cm²", "methods_and_checks": ["DFT, from structures that the learned potential PET-MAD proposed. Each semilocal functional has its own relaxations, and any other method is a single point on those of r²SCAN+rVV10. A film is a bulk cell, strained from its own composition's stress-free polar phase. The nearest checks against measurements follow, for r²SCAN+rVV10. The polarisation by the tetragonal route, against spontaneous ones inferred from Y-doped HfO2 films: 12% off on 3 values (mark 20%). This met our marks. That polarisation, against √3 times the remanent one of (111) HfO2 films with Ce, Y or Zr: 2.1 times as large on 5 values (mark 20%); the changes are 46% off; 2 of 2 go the right way. This missed our marks. A remanent value counts only the part of a film that is polar and switches."], "members": [{"member": "Hf0.5Zr0.5O2", "r²SCAN+rVV10": 68.6, "r²SCAN": 70.2, "PBEsol": 68.2, "LDA": 67.6}, {"member": "HfO2", "r²SCAN+rVV10": 69.4, "r²SCAN": 70.9, "PBEsol": 69.0, "LDA": 68.3}, {"member": "ZrO2", "r²SCAN+rVV10": 67.9, "r²SCAN": 69.6, "PBEsol": 67.6, "LDA": 67.0}], "agreement": {"margin": 0.3, "all methods": {"on_each_member's_sign": {"agree": 3, "disagree": 0}, "on_each_pair's_order": {"agree": 3, "disagree": 0}}, "r²SCAN against r²SCAN+rVV10": {"on_each_member's_sign": {"agree": 3, "disagree": 0}, "on_each_pair's_order": {"agree": 3, "disagree": 0}, "mean_difference": 1.6, "mean_absolute_difference_as_percent_of_the_mean_size": 2.3, "mean_absolute_difference_in_changes_between_members_as_percent_of_their_mean_size": 13.3}, "PBEsol against r²SCAN+rVV10": {"on_each_member's_sign": {"agree": 3, "disagree": 0}, "on_each_pair's_order": {"agree": 3, "disagree": 0}, "mean_difference": -0.367, "mean_absolute_difference_as_percent_of_the_mean_size": 0.5, "mean_absolute_difference_in_changes_between_members_as_percent_of_their_mean_size": 6.7}, "LDA against r²SCAN+rVV10": {"on_each_member's_sign": {"agree": 3, "disagree": 0}, "on_each_pair's_order": {"agree": 3, "disagree": 0}, "mean_difference": -1.0, "mean_absolute_difference_as_percent_of_the_mean_size": 1.5, "mean_absolute_difference_in_changes_between_members_as_percent_of_their_mean_size": 13.3}}}]}